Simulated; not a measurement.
{"formula": "Pd4CuAg3", "space_group": "I4/mmm", "property": "electric field gradients and quadrupole couplings", "method": {"name": "r²SCAN", "program": "our DFT code", "known_error": "In our tests on 74 crystals, 83 quadrupole couplings of various elements lay typically 10% from the measured ones, and within 25% four times in five, though small ones can be far off."}, "notes": ["The gradients are for atoms at rest. Vzz is the tensor's principal value of largest size. A coupling is the size of eQVzz/h, for the isotope's tabulated quadrupole moment Q (Stone, IAEA, INDC(NDS)-0833, 2021). A site's number counts its element's sites in the structure's order.", "The gradient at Pd is what is left of large parts that cancel. In our repeats of gradients over 0.3 × 10²¹ V/m² that passed our other checks, our DFT code's and VASP's sizes differed by over a quarter at 3 of 36 sites of Pd and 12 of 55 of Pt."], "caution": "Some of these results are doubtful; see the notes after them.", "values": {"sites": {"Pd": {"Vzz_1e21_V_per_m2": -1.63, "asymmetry": 0.57, "isotope": "105Pd", "quadrupole_coupling_size_MHz": 26.0, "highest_NQR_line_MHz": 7.38}, "Cu": {"Vzz_1e21_V_per_m2": -1.08, "asymmetry": 0.0, "Vzz_axis": "along c", "isotope": "63Cu", "quadrupole_coupling_size_MHz": 5.73, "highest_NQR_line_MHz": 2.86}, "Ag1": {"Vzz_1e21_V_per_m2": -2.18, "asymmetry": 0.0}, "Ag2": {"Vzz_1e21_V_per_m2": -1.74, "asymmetry": 0.0}}}, "structure": {"cell": {"a": 3.945, "c": 15.77}, "sites": [["Pd", "8g", 0, 0.5, 0.1203], ["Cu", "2a", 0, 0, 0], ["Ag", "2b", 0, 0, 0.5], ["Ag", "4e", 0, 0, 0.2499]], "relaxed_in": "r²SCAN", "starting_structure": "a calculated one from the Alexandria database"}, "ground_state": {"method": "r²SCAN", "program": "our DFT code", "energy_above_hull_meV_per_atom": 38, "magnetic_order": "none"}, "notes_on_the_results": {"notes": ["By Löwdin's projections, Cu's d orbitals hold 9.80 electrons, and dxy + dx²−y² − (dxz + dyz)/2 − dz² is 0.00, with z along the axis of Vzz. These counts move charge from anions to cations, so they compare only between sites with like neighbours, and to about 0.03 electron. A positive imbalance makes Vzz more positive, but uneven p orbitals, which aren't counted, often outweigh it.", "At Pd, Ag1 and Ag2, a coarser mesh of k-points may change the gradient by up to a quarter, or by 0.04 × 10²¹ V/m² where it is small."]}, "run_times": {"this_property": ["Our DFT code, r²SCAN single point with electric field gradients (8 atoms, 3,087 k-points): 19 s on 16 vCPUs (AMD EPYC).", "Our DFT code, r²SCAN single point with electric field gradients (8 atoms, 1,600 k-points): 31 s on 4 vCPUs (AMD EPYC).", "Our DFT code, r²SCAN single point (8 atoms, 800 k-points): 26 s on 4 vCPUs (AMD EPYC).", "Together these used 8.9 vCPU-minutes."]}}